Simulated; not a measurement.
{"formula": "Hf3ZrN", "space_group": "Immm", "property": "plasma frequency and Fermi velocity", "method": {"name": "r²SCAN", "program": "The DFT code and BoltzTraP2 26.3.1", "known_error": "In our tests on 28 metals, its plasma frequencies missed the measured ones by 13% in the median and were mostly too high, most of all in the magnets Fe and FeSn, at 1.7 and 2.6 times the measured."}, "notes": ["BoltzTraP2 interpolated the bands from 3736 irreducible k-points. The sums over the Fermi surface are at 300 K, without spin–orbit coupling. The plasma frequency is Drude's, unscreened. All electrons are taken to have one mean free path λ, which isn't calculated. Correlations that make electrons heavier are left out."], "caution": "The crystal's structure or ground state is in some doubt; see the notes after the results.", "values": {"plasma_frequency_eV": 3.25, "rms_fermi_velocity_1e5_m_per_s": 2.84, "resistivity_times_mean_free_path_1e-16_ohm_m2": 14.4, "lowest_plasma_frequency_eV": 3.18, "highest_plasma_frequency_eV": 3.34, "resistivity_times_mean_free_path_along_best_axis_1e-16_ohm_m2": 13.9, "resistivity_times_mean_free_path_along_worst_axis_1e-16_ohm_m2": 14.9}, "structure": {"cell": {"a": 6.28, "b": 6.377, "c": 9.265}, "sites": [["Hf", "4e", 0.2507, 0, 0], ["Hf", "8l", 0, 0.2522, 0.2439], ["Zr", "4f", 0.2483, 0.5, 0], ["N", "4g", 0, 0.2435, 0]], "relaxed_in": "r²SCAN", "starting_structure": "a calculated one from the Alexandria database"}, "ground_state": {"method": "r²SCAN", "program": "dft", "energy_above_hull_meV_per_atom": 112, "magnetic_order": "none"}, "notes_on_the_results": {"notes": ["The plasma frequency is 3.34 eV along c, 3.21 along b and 3.18 along a, with a root mean square of 3.25. On their own k-mesh, these sums have 0.93 states per eV and atom at the Fermi level.", "The resistivity times λ is 13.9 × 10⁻¹⁶ Ω m² along c, 14.3 along a and 14.9 along b, with a harmonic mean of 14.4.", "The remaining notes are on the crystal's structure and ground state.", "Another structure of this formula, one from Alexandria in space group Cm, lies 74 meV per atom below the crystal."]}, "run_times": {"this_property": ["r²SCAN single point with band energies, 10 runs (10 atoms, 245 k-points): from 8 s (bands at 77 k-points) to 3.0 min (bands at 1,868 k-points) on 16 vCPUs, summing to 7.2 min.", "BoltzTraP2, band interpolation and Boltzmann transport, 4 runs (10 atoms, 9 bands): from 3 s (77 irreducible k-points) to 10 s (1,269 irreducible k-points) on 4 vCPUs (AMD EPYC), summing to 22 s.", "BoltzTraP2, band interpolation and Boltzmann transport (10 atoms, 9 bands, 3,736 irreducible k-points): 39 s on 32 vCPUs (AMD EPYC).", "Together these used 2.3 vCPU-hours."]}}